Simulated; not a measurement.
{"formula": "Bi2CuSbO6", "space_group": "P2_1/c", "property": "point defect", "of": {"defect": "F on O's site", "site": ["O", "4e", 0.3316, 0.7179, 0.4405]}, "method": {"name": "HSE06 supercell at one k-point, with the atoms held where r²SCAN left them after a search in PBEsol, and corrected for its size", "program": "VASP 6.6.1, with our DFT code for the band gap and the permittivities, and pydefect 0.10.1 for the correction"}, "notes": ["Only the nearest neighbours are listed, so longer bonds may be left out.", "In such a compound of Bi, HSE06's gap may be too wide as well as too narrow, and the levels' depths err with it.", "The remaining notes are on the crystal's structure and ground state.", "r²SCAN binds monovalent Cu in oxides too weakly against divalent Cu and the metal, by about 0.1 eV for each Cu atom in our test against measurement. So it makes Cu₂O unstable against CuO and Cu, though the real one is stable.", "r²SCAN puts Cu's and Ag's filled d levels too high, so such a compound's gap is typically 0.8 to 1.5 eV too narrow, and can close.", "With spin–orbit coupling a gap in r²SCAN is usually too narrow, so it needn't be nearer the real one than the gap without."], "caution": "Some of these results are doubtful; see the notes after them.", "values": {"host_band_gap_eV": 2.88, "stable_charges": null, "transition_levels": [{"charges": "+1/-1", "above_valence_band_eV": null, "below_conduction_band_eV": null}]}, "structure": {"cell": {"a": 5.828, "b": 6.482, "c": 9.003, "beta": 126.53}, "sites": [["Bi", "4e", 0.257, 0.0576, 0.756], ["Cu", "2a", 0, 0, 0], ["Sb", "2d", 0.5, 0, 0.5], ["O", "4e", 0.1549, 0.1194, 0.4582], ["O", "4e", 0.3316, 0.7179, 0.4405], ["O", "4e", 0.362, 0.0478, 0.2347]], "relaxed_in": "r²SCAN", "starting_structure": "a calculated one from the Alexandria database"}, "ground_state": {"method": "r²SCAN", "program": "our DFT code", "energy_above_hull_meV_per_atom": 99, "magnetic_order": "none"}, "notes_on_the_results": {"notes": ["Charges from +1 to −1 were calculated, in a supercell of 80 atoms whose images lie 11.1 Å apart. There, at one mean-value k-point, away from Γ, VASP relaxed 13 defect structures with PBEsol, and then, with r²SCAN, the best at each charge that the defect held. A relaxation stops, often at its first step in the second functional, once it is predicted to gain under 4 meV more in the first or 8 meV in the second, and that gain is counted. One that runs out of steps may have up to 50 meV left. The size correction (after Kumagai and Oba) uses a static permittivity of 26 to 196 by axis. Of three sites it is on the one that is lowest at a charge of +1, by 0.23 and 0.27 eV in PBEsol. Its other charges were started only there, and on another site its levels may differ.", "VASP then ran HSE06 on two of the defect's structures and on the perfect cell, with the atoms held. Those are the states that were stable in r²SCAN or might become so, and the hybrid hasn't tested any other charge. The valence-band top is the perfect cell's highest level, moved by r²SCAN's step from its k-point to the true top, and the gap of 2.9 eV is HSE06's by our DFT code. These values leave out spin–orbit coupling, which narrows the ground state's gap by 0.37 eV.", "As the Fermi level rises through the gap, the defect's charge seems to go from +1 to −1. (+1/−1) isn't settled: at a charge of 0, the search for a trapped electron found only one that has at most a quarter of its orbital on any one atom, and whose depth this method can't give. Such a carrier can still be a small polaron that one atom shares with its neighbours. By r²SCAN or r²SCAN+rVV10, with the self-interaction taken out, most that we examined had over two thirds of their orbital on seven atoms. Whatever that state's energy, the charges +1 and −1 cross 2.03 eV above the valence-band top and 0.85 eV below the conduction-band bottom, so the donor level is at least that deep. The charge of −1 may not be stable at all, since the state at a charge of 0 may lie lower.", "Counting from the valence-band top, the study from r²SCAN's energies, in the same gap, has (+1/−1) unsettled at 1.96 eV.", "At a charge of +1, it has 1 Sb at 2.07 Å, where O had 1 Sb at 1.99 Å and 1 Bi at 2.30 Å (of which 1 Bi is now 2.62 Å away). At a charge of −1, it has 1 Cu at 2.20 Å, 2 Bi at 2.27 to 2.48 Å and 1 O at 2.64 Å, where O had 1 Sb at 1.99 Å and 2 Bi at 2.30 to 2.55 Å (of which 1 Sb is now 2.85 Å away), and lies 0.9 Å off the site."], "on_the_method": {"known_error": "Twenty donors' levels were 0.13 eV from measured ones on average, but the eight deeper than 0.1 eV were 0.3 off and the worst 1.2."}}, "run_times": {"this_property": ["Our DFT code, r²SCAN single point (20 atoms, 36 k-points): 15 s on 4 vCPUs (AMD EPYC).", "Our DFT code, HSE06 single point with band energies (20 atoms, 36 k-points, bands at 4 k-points): 81 s on 16 vCPUs (AMD EPYC).", "Our DFT code, r²SCAN single point with band energies (20 atoms, 80 k-points, bands at 4 k-points): 35 s on 4 vCPUs (Intel Xeon).", "Our DFT code, r²SCAN DFPT Γ-point phonons, permittivity and Born charges with their ground state (20 atoms, 54 k-points, further k-points of its own for the field's response): 2.1 min on 16 vCPUs (Intel Xeon).", "Our DFT code, r²SCAN DFPT Γ-point phonons with their ground state (20 atoms, 224 k-points): 2.3 min on 16 vCPUs (AMD EPYC).", "pydefect, finite-size charge corrections, 22 runs: 2 to 4 s each on 4 vCPUs, summing to 67 s.", "Its runs, timed or not, include those on the perfect crystal, and the semilocal search for the defect's structures."]}}